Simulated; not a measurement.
{"formula": "Rb3Y(AsO4)2", "space_group": "P-3m1", "property": "refractive index and optical absorption", "method": {"name": "r²SCAN by independent particles, moved to HSE06's gap, without excitons, local fields, phonons or spin–orbit coupling", "program": "dft", "known_error": "In our tests on 54 crystals with direct gaps over 1.2 eV, it missed the refractive index measured below the gap by 3% on average, while Abbe numbers were about a quarter too high, and absorption near the edge was often only half the measured."}, "notes": ["The remaining notes are on the crystal's structure and ground state.", "The gap in r²SCAN is typically 20 to 30% too narrow, by our tests."], "values": {"refractive_index_at_long_wavelengths": 1.67, "electronic_permittivity": 2.78, "refractive_index_at_589_nm": 1.68, "refractive_index_at_589_nm_by_polarisation": {"across c": 1.68, "along c": 1.69}, "birefringence_at_long_wavelengths": 0.01, "birefringence_at_589_nm": 0.01, "abbe_number": 55, "onset_of_direct_absorption_at_1_per_μm_eV": 6.66, "onset_above_band_gap_eV": 0.89, "onset_of_direct_absorption_at_10_per_μm_eV": 7.01, "direct_absorption_at_589_nm_per_μm": 0, "efficiency_of_an_ideal_solar_cell_0.5_μm_thick_by_direct_absorption_percent": 0.0}, "structure": {"cell": {"a": 5.922, "c": 7.964}, "sites": [["Rb", "1a", 0, 0, 0], ["Rb", "2d", "1/3", "2/3", 0.285], ["Y", "1b", 0, 0, 0.5], ["As", "2d", "1/3", "2/3", 0.7408], ["O", "2d", "1/3", "2/3", 0.948], ["O", "6i", 0.1784, 0.8216, 0.6632]], "relaxed_in": "r²SCAN", "starting_structure": "a calculated one, made by putting other elements into a structure from the Materials Project or the Crystallography Open Database and relaxing it with the learned potential PET-OMat"}, "ground_state": {"method": "r²SCAN", "program": "dft", "energy_above_hull_meV_per_atom": 7, "magnetic_order": "none"}, "notes_on_the_results": {"notes": ["Every transition is moved up by 1.10 eV, which makes the least direct gap 5.89 eV, as in HSE06. The band gap in HSE06 is 5.76 eV, and without phonons nothing is absorbed between the two.", "The transition across r²SCAN's least direct gap, at Γ, is weak: its Kane energy 2|p|²/m is 0.32 eV, as a mean over polarisations (0.48 across c and 0.00 along c). That is summed over the 2 transitions within about 0.03 eV of the lowest. The first transition at that point whose mean Kane energy is 1 eV or more lies 0.97 eV higher.", "Direct absorption that is under 1 per μm, but can still matter in a thick piece, begins at the least direct gap of 5.89 eV.", "Some polarisation reaches 1 per μm at 6.53 eV, and at 6.86 eV all of them do, a spread of 0.33 eV. By axis, it is first reached at 6.53 eV across c and 6.86 eV along c.", "Up to 13 eV, the mean ε₂, smoothed by 0.1 eV, has peaks of 3.5 at 8.4 eV and 2.6 at 11.2 eV.", "The onsets share the error of HSE06's gap. In our tests on crystals other than halides to which it gave 4 to 6 eV, HSE06 missed 14 measured band gaps by 0.4 eV on average, nearly always too narrow, and 28 edges of absorption by as much, either way.", "The remaining notes are on the crystal's structure and ground state.", "The crystal lies 7 meV per atom above another structure of this formula, one built by analogy with a form of K₃LaAs₂O₈, in space group P2_1/m."]}, "run_times": {"this_property": ["HSE06 single point with band energies (14 atoms, 36 k-points, bands at 3 k-points): 30 s on 16 vCPUs (Intel Xeon).", "r²SCAN single point with independent-particle optics (14 atoms, 100 k-points, 112 bands, k·p interpolation between the k-points): 49 s on 4 vCPUs (Intel Xeon).", "r²SCAN single point with independent-particle optics (14 atoms, 100 k-points, 1 k-point for the optics, 35 empty bands): 19 s on 4 vCPUs (Intel Xeon).", "Together these used 13 vCPU-minutes."]}}